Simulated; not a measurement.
{"title": "On fluorinated monoclinic HfO₂(-111), with 18.3 F per nm², one Hf atom takes 1 CH₃COO in exchange for the surface's halide", "sort": "ligand exchange", "process": "A model of a step in thermal atomic layer etching. Materials and reagents are varied systematically, so this pair needn't be a known or workable etch.", "surface": "fluorinated monoclinic HfO₂(-111), with 18.3 F per nm². The reacting atom is one of the top Hf atoms, chosen for its bonds to F. As prepared it has 5 F and 3 O as neighbours, of which 1 F is terminal. But the starting surface here is a rebuilt form that a search found, 1.19 eV below the prepared one in r²SCAN+rVV10, in which the Hf atom has already come out onto the surface, 6.3 Å from its site, and has 6 F as neighbours. An O and an F have also traded sites 8 Å from that atom, which gives 0.2 eV of that gain.", "notation": "Each energy is that of its equation's right side less the left, so it's negative where energy is released. What isn't in square brackets is a gas.", "series": [{"series": "On fluorides and fluorinated surfaces, a metal atom takes 1 CH₃COO in exchange for the surface's halide", "what_changes": "the surface", "here": "fluorinated monoclinic HfO₂(-111), with 18.3 F per nm²"}, {"series": "On fluorinated monoclinic HfO₂(-111), with 18.3 F per nm², one Hf atom takes 1 of an anionic ligand in exchange for the surface's halide", "what_changes": "the ligand", "here": "CH₃COO"}, {"series": "On fluorinated monoclinic HfO₂(-111), with 18.3 F per nm², one Hf atom takes one CH₃COO after another", "what_changes": "their number", "here": 1}], "method": {"slab": "The slab was cut from the bulk crystal, with 3 trilayers, of which the lowest is held. Some of the top layer's O were each exchanged for two F, at places that were sought with the learned potential PET-MAD and ranked in r²SCAN+rVV10. That layer is an oxyfluoride, with about a quarter of the F below the surface. Its back has the same ending, which is held too. For this record DFT relaxed all but the 48 held atoms of the slab's 132 (Hf₃₆O₄₈F₄₈), in a periodic cell of 11.87 by 12.09 Å at 114° (1.31 nm²) that is 30 Å high.", "dft": "Plane-wave PAW DFT in our DFT code, with a cutoff of 570 eV (around which the plane waves fade out), the Γ point alone, Gaussian smearing of 0.02 eV and a dipole correction. Each gas is one molecule in a box, at the same cutoff. Structures were converged on r²SCAN+rVV10's own forces, to 0.03 eV/Å unless a doubt says otherwise, by our optimiser, in which a learned potential only chooses the next point. Each energy is then a single point with a search for lower electronic states, magnetic ones included. The values in HSE06-D3(BJ), rev-vdW-DF2, RPBE and ωB97M-V are such single points on r²SCAN+rVV10's structures, and not those methods' own minima or saddles. RPBE has no dispersion term, so can put a state that dispersion binds, as it does a large adsorbed molecule, far too high.", "search": "Each changed surface was searched with the potential PET-MAD-S 1.6, learned from r²SCAN without spin, with D3(BJ) added, in 432 to 816 relaxations from random starts, short hot dynamics, ligands placed anew and hops of anions. Only forms in which every ligand is whole and bonded to the reacting atom, and no other metal atom has moved by over 1.6 Å, were counted. Those counts include a deeper search, from new starts and with more moves of anions, for the starting surface, the surface with 1 CH₃COO on its Hf atom and 1 F fewer and the surface without its Hf atom and 4 F. The prepared surface stays the start unless DFT puts another form over 0.1 eV lower. For the surface with 1 CH₃COO on its Hf atom and 1 F fewer, DFT also relaxed a form that was found from another start, or on the matching slab of Zr. A further search began from a form of the state before that DFT had relaxed. More starts were then made from these states' forms and their relatives' (with other ligands, or more or fewer, on this slab or a like one), and most were first relaxed and ranked with a second learned potential. Such a start led DFT to the given form of [the starting surface], [the surface with 1 CH₃COO on its Hf atom and 1 F fewer] and [the surface without its Hf atom and 4 F]. This record's counts and times leave out that ranking, and the starts that weren't kept. Molecules' shapes and spins were searched with the learned potential OrbMol-v2. DFT relaxed the lowest one or few of each, and its own lowest is given. A lower form may exist."}, "known_errors": ["This sort missed our check against the temperatures at which chlorosilanes and TiCl₄ begin to etch fluoride powders, which tests only an order. Over 17 cases, the energy of an atom's whole removal from one flat face in r²SCAN+rVV10 put 28 of 38 like pairs (74%) in the measured order, where the mark was 75% and chance gives 50%. Those cases rest on seven slabs, and no other ligand or sort of surface was tested.", "A search with twice the effort and another seed led DFT to a form of one of the changed surfaces over 0.1 eV lower in 11 of 46 repeated cases (by up to 1.33 eV). Those repeats were made without any deeper search. On halides, slabs with 1.5 to 2.1 times the atoms changed 12 cases' energies by 0.076 eV on average (2.1% of their mean size), and by at most 0.22. VASP, on the same structures and where it found the same total moments, changed 26 cases' energies by 0.035 eV on average (1.3% of their mean size), and by at most 0.18. A finer k-mesh changed 24 cases' energies by 0.007 eV on average (0.2% of their mean size), and by at most 0.08.", "With two or more ligands on the atom, one search alone can miss a far lower form. ", "Molecules and crystals passed our check of the changes between like cases, against measured or tabulated enthalpies, which include the vibrations that these energies lack. r²SCAN+rVV10's mean errors, with their shares of the enthalpies' mean size, were 0.17 eV (5%) for 19 sublimations of halides, 0.10 eV (9%) for 13 gaseous dimers and adducts, 0.31 eV (33%) for 9 gas reactions that each exchange two to four F for Cl (half of it from InF₃ alone) and 0.33 eV (35%) for 4 reactions that form gaseous acetylacetonates. In the first two groups its values mostly lie above the enthalpies. On r²SCAN+rVV10's structures the four shares were 4, 8, 50 and 52% in HSE06-D3(BJ); 11, 10, 39 and 46% in rev-vdW-DF2; 43, 42, 41 and 53% in RPBE; 4, 5, 35 and 24% in ωB97M-V.", "Energies are electronic ones, extrapolated to no smearing, with no zero-point, thermal or entropy terms and no spin–orbit coupling. They hold for this slab and coverage, and the slab's size wasn't varied for this case.", "These are differences between minima. No barrier was calculated, nor any decomposition of the ligands, and each gas is the one written molecule, though some would condense or form larger ones."], "doubts": ["Some of these results are doubtful; see the notes after them."], "values": [{"quantity": "energy to take up the last ligand from its acid", "definition": "[the starting surface] + CH₃COOH → [the surface with 1 CH₃COO on its Hf atom and 1 F fewer] + HF", "eV": {"r²SCAN+rVV10": -0.73, "HSE06-D3(BJ)": -0.66, "rev-vdW-DF2": -0.4, "RPBE": 0.89, "ωB97M-V": -0.8}, "agreement": "The 4 methods with dispersion agree on the sign, and span 0.40 eV, or 55% of r²SCAN+rVV10's value. RPBE, without dispersion, has the opposite sign to r²SCAN+rVV10."}, {"quantity": "energy for the atom to leave with its ligands", "definition": "[the surface with 1 CH₃COO on its Hf atom and 1 F fewer] → [the surface without its Hf atom and 4 F] + HfF₃(CH₃COO)", "eV": {"r²SCAN+rVV10": 3.56, "HSE06-D3(BJ)": 3.32, "rev-vdW-DF2": 2.72, "RPBE": 0.43, "ωB97M-V": 3.7}, "agreement": "The 4 methods with dispersion agree on the sign, and span 0.98 eV, or 28% of r²SCAN+rVV10's value. RPBE, without dispersion, has the same sign as r²SCAN+rVV10."}, {"quantity": "energy for the atom to leave as its plain halide", "definition": "[the starting surface] → [the surface without its Hf atom and 4 F] + HfF₄", "eV": {"r²SCAN+rVV10": 2.78, "HSE06-D3(BJ)": 2.59, "rev-vdW-DF2": 2.19, "RPBE": 1.03, "ωB97M-V": 2.87}, "agreement": "The 4 methods with dispersion agree on the sign, and span 0.68 eV, or 24% of r²SCAN+rVV10's value. RPBE, without dispersion, has the same sign as r²SCAN+rVV10."}, {"quantity": "energy of the whole removal from this site", "definition": "[the starting surface] + CH₃COOH → [the surface without its Hf atom and 4 F] + HfF₃(CH₃COO) + HF", "eV": {"r²SCAN+rVV10": 2.83, "HSE06-D3(BJ)": 2.65, "rev-vdW-DF2": 2.32, "RPBE": 1.32, "ωB97M-V": 2.9}, "agreement": "The 4 methods with dispersion agree on the sign, and span 0.58 eV, or 20% of r²SCAN+rVV10's value. RPBE, without dispersion, has the same sign as r²SCAN+rVV10."}], "notes": ["With 1 CH₃COO, 1 of the surface's own O has changed site. That state's energy includes this, on which the methods can differ much.", "With 1 CH₃COO, the Hf atom has moved 6.6 Å from its place in the rebuilt surface."], "states": {"about": "All of these are r²SCAN+rVV10's, unless a key names another method. An atom's number is its place in the cell, and a bonded neighbour is any atom within about 1.3 times the sum of the covalent radii. A slab's gap and edges are those of the whole thin slab at its k-points, surface states and underside included, so they aren't the material's own. Where a molecule has no bound empty level, its LUMO is a state of its box. The dipole is the whole cell's, and is positive where its positive end is on top. Numbers differ from state to state. Positions are those of the reacting atom, its ligands and their bonded neighbours, or of the atoms around a vacancy, with the vacuum along +z.", "each": [{"state": "the starting surface", "formula": "Hf₃₆O₄₈F₄₈", "other_starts_relaxed_by_dft_lie_higher_by_eV": [0.22, 0.35, 0.62, 0.67, 0.68, 0.76, 0.77, 0.9, 1.19], "bonded_neighbours_Å": {"Hf112": "F127 1.88, F131 1.89, F95 1.89, F125 2.19, F130 2.20, F128 2.22"}, "bonds_that_tie_it_to_the_surface_Å": {"Hf112": [2.19, 2.2, 2.22]}, "bader_charges_e": {"Hf112": 2.85}, "gap_eV": {"r²SCAN+rVV10": 5.09, "HSE06-D3(BJ)": 6.27}, "band_edges_from_the_vacuum_eV": {"r²SCAN+rVV10": {"highest_filled": -9.91, "lowest_empty": -4.83}, "HSE06-D3(BJ)": {"highest_filled": -10.78, "lowest_empty": -4.51}}, "dipole_e_Å": -0.24, "positions_Å": "F95 0.26 -3.77 18.75; Hf112 -0.50 -2.18 18.07; F125 -1.22 -0.74 16.59; F127 -1.98 -1.86 19.19; F128 0.85 -2.43 16.33; F130 -1.84 -3.41 16.84; F131 0.70 -0.86 18.68"}, {"state": "the surface with 1 CH₃COO on its Hf atom and 1 F fewer", "formula": "Hf₃₆C₂H₃O₅₀F₄₇", "other_starts_relaxed_by_dft_lie_higher_by_eV": [0.32, 0.63, 0.63, 0.68, 0.75, 0.89, 1.62, 1.91, 1.91, 1.98], "bonded_neighbours_Å": {"Hf112": "F100 1.88, F129 1.88, F131 2.05, F124 2.19, F127 2.19, O135 2.06"}, "bonds_that_tie_it_to_the_surface_Å": {"Hf112": [2.05, 2.19, 2.19]}, "ligands'_bonds_to_metal_atoms_Å": ["CH₃COO: O132–Hf98 2.62, O132–Hf107 2.22, O135–Hf112 2.06"], "rise_from_its_starting_place_Å": -0.07, "bader_charges_e": {"Hf112": 2.85, "O132": -1.29, "O135": -1.26, "sum over the ligands": -0.63}, "gap_eV": {"r²SCAN+rVV10": 5.05, "HSE06-D3(BJ)": 6.23}, "band_edges_from_the_vacuum_eV": {"r²SCAN+rVV10": {"highest_filled": -9.27, "lowest_empty": -4.22}, "HSE06-D3(BJ)": {"highest_filled": -10.16, "lowest_empty": -3.92}}, "dipole_e_Å": 0.15, "positions_Å": "Hf98 -4.19 5.38 14.19; F100 -5.13 0.25 19.04; Hf107 -4.41 2.01 14.57; Hf112 -5.93 1.58 18.00; F124 -6.68 3.04 16.55; F127 -4.55 1.04 16.38; F129 -7.16 2.30 19.23; F131 -7.20 0.36 16.96; O132 -3.93 3.58 16.08; C133 -3.84 3.76 17.34; C134 -3.01 4.85 17.90; O135 -4.46 3.02 18.16; H136 -1.98 4.78 17.53; H137 -3.02 4.81 18.99; H138 -3.40 5.82 17.57"}, {"state": "CH₃COOH", "formula": "C₂H₄O₂", "bonded_neighbours_Å": {"H1": "O2 0.97"}, "bader_charges_e": {"H1": 0.59, "O5": -1.23}}, {"state": "HF", "formula": "HF", "bonded_neighbours_Å": {"H1": "F2 0.92"}, "bader_charges_e": {"H1": 0.72, "F2": -0.72}}, {"state": "the surface without its Hf atom and 4 F", "formula": "Hf₃₅O₄₈F₄₄", "other_starts_relaxed_by_dft_lie_higher_by_eV": [0.29, 0.32, 0.35, 0.35, 0.69, 0.93, 1.0, 1.0, 1.02, 1.18], "bonded_neighbours_Å": {"F124": "Hf105 1.89", "F126": "Hf111 1.89", "F121": "Hf103 1.89", "Hf105": "F124 1.89, F100 2.22, O93 2.11, O110 2.14, O88 2.18, O86 2.21, O80 2.23", "F123": "Hf106 1.90", "Hf112": "F127 1.87, F116 2.10, F99 2.22, F113 2.43, O85 2.05, O110 2.12, O88 2.14", "Hf106": "F123 1.90, F119 2.18, O89 2.10, O108 2.12, O85 2.14, O91 2.23, O79 2.27"}, "gap_eV": {"r²SCAN+rVV10": 5.04, "HSE06-D3(BJ)": 6.23}, "dipole_e_Å": -0.01, "positions_Å": "Hf105 -3.50 9.35 14.50; Hf106 2.61 13.06 14.53; Hf112 -0.61 10.79 15.18; F121 -6.46 10.78 16.63; F123 2.82 12.85 16.41; F124 -3.72 9.42 16.38; F126 -7.11 7.24 16.94"}, {"state": "HfF₃(CH₃COO)", "formula": "HfC₂H₃O₂F₃", "bonded_neighbours_Å": {"Hf1": "F4 1.89, F2 1.89, F3 1.89, O5 2.15, O8 2.21, C6 2.55"}, "bader_charges_e": {"Hf1": 2.77, "F2": -0.69, "F3": -0.7, "F4": -0.69, "O5": -1.25, "O8": -1.25}, "homo_lumo_gap_eV": {"r²SCAN+rVV10": 6.22, "HSE06-D3(BJ)": 7.61}, "positions_Å": "Hf1 8.33 7.55 9.05; F2 9.24 6.26 8.02; F3 6.78 6.62 9.61; F4 9.19 7.95 10.68; O5 7.04 8.99 8.11; C6 8.03 9.69 7.69; C7 7.80 10.93 6.92; O8 9.19 9.27 7.97; H9 8.72 11.29 6.46; H10 7.41 11.69 7.60; H11 7.03 10.76 6.16"}, {"state": "HfF₄", "formula": "HfF₄", "bonded_neighbours_Å": {"Hf1": "F5 1.89, F2 1.89, F4 1.89, F3 1.89"}, "bader_charges_e": {"Hf1": 2.78, "F5": -0.69}}]}, "notes_on_the_results": {"doubts": ["In the surface with 1 CH₃COO on its Hf atom and 1 F fewer, 5 atoms that lay over 6 Å from the site have moved by over 0.9 Å, so its energy includes a wider rearrangement, and may depend on the cell."]}, "run_times": ["r²SCAN+rVV10 relaxation in our DFT code, with the learned potential PET-MAD choosing the steps, 37 runs (127 to 138 atoms): 49 to 336 s each on 16 vCPUs (AMD EPYC, AMD EPYC 9755, Intel Xeon).", "r²SCAN+rVV10 single point in our DFT code, with a search for lower electronic states, 37 runs (127 to 138 atoms): 107 to 511 s each on 16 vCPUs (AMD EPYC, AMD EPYC 9755, Intel Xeon, Intel Xeon 6975P-C, Intel Xeon Platinum 8488C).", "search for low forms with the learned potential PET-MAD and D3(BJ), 9 runs (127 to 138 atoms): 1,210 to 7,821 s each on 16 vCPUs (AMD EPYC, Intel Xeon).", "search for low forms with the learned potential PET-MAD and D3(BJ), 2 runs (132 atoms): 2,645 to 3,143 s each on 32 vCPUs (AMD EPYC).", "rev-vdW-DF2 single point in our DFT code, with a search for lower electronic states, 4 runs (127 to 138 atoms): 71 to 224 s each on 16 vCPUs (AMD EPYC, AMD EPYC 9755).", "RPBE single point in our DFT code, with a search for lower electronic states, 4 runs (127 to 138 atoms): 51 to 159 s each on 16 vCPUs (AMD EPYC, AMD EPYC 9755).", "HSE06-D3(BJ) single point in our DFT code, with a search for lower electronic states, 4 runs (127 to 138 atoms): 23 to 27 s each on one H100.", "ωB97M-V single point in our DFT code, with a search for lower electronic states, 4 runs (127 to 138 atoms): 56 to 72 s each on one H100.", "search for a molecule's low forms with the learned potential OrbMol-v2, 4 runs (2 to 11 atoms): 14 to 20 s each on 8 vCPUs (AMD EPYC, Intel Xeon).", "r²SCAN+rVV10 relaxation of a molecule in our DFT code, with the learned potential OrbMol-v2 choosing the steps, 4 runs (2 to 11 atoms): 12 to 36 s each on 16 vCPUs (AMD EPYC).", "r²SCAN+rVV10 single point of a molecule in our DFT code, with a search for lower electronic states, 4 runs (2 to 11 atoms): 32 to 131 s each on 8 vCPUs (AMD EPYC).", "rev-vdW-DF2 single point of a molecule in our DFT code, with a search for lower electronic states, 4 runs (2 to 11 atoms): 18 to 67 s each on 8 vCPUs (AMD EPYC).", "RPBE single point of a molecule in our DFT code, with a search for lower electronic states, 4 runs (2 to 11 atoms): 9 to 46 s each on 8 vCPUs (AMD EPYC).", "HSE06-D3(BJ) single point of a molecule in our DFT code, with a search for lower electronic states, 2 runs (2 to 8 atoms): 19 to 28 s each on 8 vCPUs (AMD EPYC).", "ωB97M-V single point of a molecule in our DFT code, with a search for lower electronic states, 2 runs (2 to 8 atoms): 66 to 117 s each on 8 vCPUs (AMD EPYC).", "HSE06-D3(BJ) single point of a molecule in our DFT code, with a search for lower electronic states (11 atoms): 79 s on 16 vCPUs (AMD EPYC).", "ωB97M-V single point of a molecule in our DFT code, with a search for lower electronic states (11 atoms): 475 s on 16 vCPUs (Intel Xeon).", "HSE06-D3(BJ) single point of a molecule in our DFT code, with a search for lower electronic states (5 atoms): 11 s on one H200.", "ωB97M-V single point of a molecule in our DFT code, with a search for lower electronic states (5 atoms): 17 s on one H100."]}